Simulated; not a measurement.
{"formula": "C6H6Li2O6", "space_group": "C2/m", "property": "electric field gradients and quadrupole couplings", "method": {"name": "r²SCAN+rVV10", "program": "dft", "known_error": "In our tests on 74 crystals, 83 quadrupole couplings of various elements lay typically 10% from the measured ones, and within 25% four times in five, though small ones can be far off."}, "notes": ["The gradients are for atoms at rest. Vzz is the tensor's principal value of largest size. A coupling is the size of eQVzz/h, for the isotope's tabulated quadrupole moment Q (Stone, IAEA, INDC(NDS)-0833, 2021). A site's number counts its element's sites in the structure's order.", "Our tests had no ²H. Where water or a CH₃, NH₃ or NH₄ group turns, a measured coupling is an average, and can be far smaller.", "The remaining notes are on the crystal's structure and ground state.", "The gap in r²SCAN+rVV10 is typically 20 to 30% too narrow, by our tests."], "caution": "Some of these results are doubtful; see the notes after them.", "structure": {"cell": {"a": 15.827, "b": 6.237, "c": 7.889, "beta": 116.31}, "sites": [["Li", "4i", 0.101, 0, 0.0493], ["Li", "4i", 0.2828, 0, 0.9333], ["H", "4i", 0.1649, 0, 0.5212], ["H", "4i", 0.4874, 0, 0.1684], ["H", "8j", 0.175, 0.3175, 0.2933], ["H", "8j", 0.2445, 0.174, 0.2476], ["C", "4i", 0.0165, 0, 0.336], ["C", "4i", 0.0832, 0, 0.6795], ["C", "4i", 0.0948, 0, 0.5143], ["C", "4i", 0.4112, 0, 0.3355], ["C", "4i", 0.4179, 0, 0.5345], ["C", "4i", 0.493, 0, 0.3106], ["O", "4i", 0.0213, 0, 0.1817], ["O", "4i", 0.1491, 0, 0.8456], ["O", "4i", 0.3287, 0, 0.2012], ["O", "4i", 0.3405, 0, 0.5454], ["O", "8j", 0.1857, 0.256, 0.1901]], "relaxed_in": "r²SCAN+rVV10", "starting_structure": "a measured one from the Crystallography Open Database"}, "values": {"sites": {"Li1": {"Vzz_1e21_V_per_m2": -0.126, "asymmetry": 0.62, "Vzz_axis": "along c", "isotope": "7Li", "quadrupole_coupling_size_MHz": 0.122, "highest_NQR_line_MHz": 0.065}, "Li2": {"Vzz_1e21_V_per_m2": -0.07, "asymmetry": 0.63, "Vzz_axis": "at 19° to its shortest bond (to O)", "isotope": "7Li", "quadrupole_coupling_size_MHz": 0.068, "highest_NQR_line_MHz": 0.036}, "H1": {"Vzz_1e21_V_per_m2": 2.88, "asymmetry": 0.09, "isotope": "2H", "quadrupole_coupling_size_MHz": 0.199, "highest_NQR_line_MHz": 0.153}, "H2": {"Vzz_1e21_V_per_m2": 2.9, "asymmetry": 0.1, "isotope": "2H", "quadrupole_coupling_size_MHz": 0.2, "highest_NQR_line_MHz": 0.155}, "H3": {"Vzz_1e21_V_per_m2": 3.46, "asymmetry": 0.11, "isotope": "2H", "quadrupole_coupling_size_MHz": 0.239, "highest_NQR_line_MHz": 0.186}, "H4": {"Vzz_1e21_V_per_m2": 3.55, "asymmetry": 0.08, "isotope": "2H", "quadrupole_coupling_size_MHz": 0.246, "highest_NQR_line_MHz": 0.189}, "C1": {"Vzz_1e21_V_per_m2": 4.25, "asymmetry": 0.49}, "C2": {"Vzz_1e21_V_per_m2": 3.92, "asymmetry": 0.59}, "C3": {"Vzz_1e21_V_per_m2": 0.57, "asymmetry": 0.92}, "C4": {"Vzz_1e21_V_per_m2": 3.94, "asymmetry": 0.62}, "C5": {"Vzz_1e21_V_per_m2": 4.18, "asymmetry": 0.55}, "C6": {"Vzz_1e21_V_per_m2": 0.53, "asymmetry": 0.99}, "O1": {"Vzz_1e21_V_per_m2": -14.9, "asymmetry": 0.31, "isotope": "17O", "quadrupole_coupling_size_MHz": 9.19, "highest_NQR_line_MHz": 2.71}, "O2": {"Vzz_1e21_V_per_m2": -14.0, "asymmetry": 0.47, "isotope": "17O", "quadrupole_coupling_size_MHz": 8.68, "highest_NQR_line_MHz": 2.5}, "O3": {"Vzz_1e21_V_per_m2": -13.3, "asymmetry": 0.51, "isotope": "17O", "quadrupole_coupling_size_MHz": 8.26, "highest_NQR_line_MHz": 2.37}, "O4": {"Vzz_1e21_V_per_m2": -14.4, "asymmetry": 0.4, "isotope": "17O", "quadrupole_coupling_size_MHz": 8.91, "highest_NQR_line_MHz": 2.6}, "O5": {"Vzz_1e21_V_per_m2": -13.1, "asymmetry": 0.86, "isotope": "17O", "quadrupole_coupling_size_MHz": 8.09, "highest_NQR_line_MHz": 2.19}}}, "ground_state": {"method": "r²SCAN+rVV10", "program": "dft", "energy_above_hull_meV_per_atom": 170, "magnetic_order": "none"}, "notes_on_the_results": {"notes": ["Where the asymmetry is near 1, Vzz's sign and axis say little."]}, "run_times": {"this_property": ["r²SCAN+rVV10 single point with electric field gradients (40 atoms, 120 k-points): 16 s on 16 vCPUs (AMD EPYC)."]}}